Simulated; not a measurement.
{"formula": "Li4UO5", "space_group": "I4/m", "property": "point defect", "of": {"defect": "Mg on Li's site"}, "method": {"name": "HSE06 supercell at one k-point, with the atoms held where r²SCAN left them after a search in PBEsol, and corrected for its size", "program": "VASP 6.6.1, with our DFT code for the band gap and the permittivities, and pydefect 0.10.1 for the correction"}, "notes": ["Charges from +1 to −1 were calculated, in a supercell of 80 atoms whose images lie 9.5 Å apart. There, at one mean-value k-point, away from Γ, VASP relaxed ten defect structures with PBEsol, and then, with r²SCAN, the best at each charge that the defect held. A relaxation stops, often at its first step in the second functional, once it is predicted to gain under 4 meV more in the first or 8 meV in the second, and that gain is counted. One that runs out of steps may have up to 50 meV left. The size correction (after Kumagai and Oba) uses a static permittivity of 13 to 22 by axis.", "Only the nearest neighbours are listed, so longer bonds may be left out.", "The remaining notes are on the crystal's structure and ground state.", "Where empty 5f levels set the gap, that in r²SCAN can be far narrower than a hybrid functional's, and we haven't tested it against measurement.", "With spin–orbit coupling a gap in r²SCAN is usually too narrow, so it needn't be nearer the real one than the gap without."], "caution": "Some of these results are doubtful; see the notes after them.", "structure": {"cell": {"a": 6.689, "c": 4.44}, "sites": [["Li", "8h", 0.1854, 0.4191, 0], ["U", "2a", 0, 0, 0], ["O", "2b", 0, 0, 0.5], ["O", "8h", 0.0868, 0.7112, 0]], "relaxed_in": "r²SCAN", "starting_structure": "a calculated one from the Materials Project"}, "values": {"host_band_gap_eV": 4.03, "stable_charges": [1, 0], "transition_levels": [{"charges": "+1/0", "above_valence_band_eV": 3.29, "below_conduction_band_eV": 0.75}]}, "ground_state": {"method": "r²SCAN", "program": "our DFT code", "energy_above_hull_meV_per_atom": 0, "magnetic_order": "none"}, "notes_on_the_results": {"notes": ["VASP then ran HSE06 on two of the defect's structures and on the perfect cell, with the atoms held. Those are the states that were stable in r²SCAN or might become so, and the hybrid hasn't tested any other charge. The valence-band top is the perfect cell's highest level, moved by r²SCAN's step from its k-point to the true top, and the gap of 4.0 eV is HSE06's by our DFT code. These values leave out spin–orbit coupling, which narrows the ground state's gap by 0.42 eV.", "As the Fermi level rises through the gap, the defect's charge goes from +1 to 0. (+1/0) lies 3.29 eV above the valence-band top and 0.75 eV below the conduction-band bottom. No negative state was found to be stable in the gap.", "Counting from the valence-band top, the study from r²SCAN's energies, in the same gap, has (+1/0) at 2.86 eV.", "At a charge of +1, it has 6 O at 2.03 to 2.20 Å, where Li had 6 O at 2.02 to 2.33 Å. At a charge of 0, with one unpaired electron and 89% of the atoms' spin on one U, it has 6 O at 2.02 to 2.18 Å, where Li had 6 O at 2.02 to 2.33 Å.", "At a charge of 0, HSE06 leaves a force of 2.0 eV/Å, net of any in the perfect cell, on an atom, so that state might gain up to some tenths of an eV by relaxing.", "Much of the conduction-band bottom lies on U, whose 5f levels r²SCAN misplaces, so the defect's levels are less sure than usual. At a charge of −1 the extra electrons spread widely from each of the search's usual starting structures that settled in PBEsol, whose conduction band lies too low. A DX centre isn't ruled out.", "HSE06 often makes so wide a gap too narrow, by a few tenths of an eV or, in the widest, by over 2 eV, so levels may lie further from one edge or both than is given, and one just inside the true gap may be missed.", "The remaining notes are on the crystal's structure and ground state.", "Learned potentials relaxed some other structures of this formula and put them higher, and DFT didn't calculate them, so one may still be lower."], "on_the_method": {"known_error": "Twenty donors' levels were 0.13 eV from measured ones on average, but the eight deeper than 0.1 eV were 0.3 off and the worst 1.2."}}, "run_times": {"this_property": ["Our DFT code, r²SCAN single point (10 atoms, 96 k-points): 4 s on 4 vCPUs (AMD EPYC).", "Our DFT code, HSE06 single point with band energies (10 atoms, 5×5×5 k-mesh, bands at 5 k-points): 42 s on 16 vCPUs (AMD EPYC).", "Our DFT code, r²SCAN single point with band energies (10 atoms, 7×7×7 k-mesh, bands at 4 k-points): 9 s on 4 vCPUs (AMD EPYC).", "Our DFT code, r²SCAN DFPT Γ-point phonons, permittivity and Born charges with their ground state (10 atoms, 160 k-points, 640-point k-mesh for the field's response in a reduced basis, 1,024-point k-mesh for the sum of the electric susceptibility): 1.9 min on 16 vCPUs (AMD EPYC).", "pydefect, finite-size charge corrections, 10 runs: 2 s each on 4 vCPUs, summing to 20 s.", "Its runs, timed or not, include those on the perfect crystal, and the semilocal search for the defect's structures."]}}